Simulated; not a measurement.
{"film": "amorphous In–Ga–Zn oxide (In:Ga:Zn = 3:2:1)", "defect": "two H in an oxygen vacancy", "method": "Plane-wave PAW DFT in VASP 6.6.1, with the potentials In_d, Ga_d_GW, Zn, O and H, at 450 eV, in a periodic amorphous cell of about 72 metal atoms, made self-consistent at the one k-point (¼, ¼, ¼). Each run begins with a rough one in PBEsol, which in a charged cell gives a BRMIX warning, as it starts from neutral atoms. Every run is a single point at a structure that r²SCAN relaxed in our DFT code, in a cell that a learned potential had quenched. A defect's structure is a minimum from a search about one site. It needn't be the lowest there, nor its charge the stable one. The cell has one defect for about 100 O, and a uniform background cancels any charge. Its O are matched to the perfect film's by the least movement, which also names any vacant site, and a distance from the defect is from the nearest of that site and its H. r²SCAN and LAK are meta-GGAs, and HSE06 is a screened hybrid. A shift is a core electron's binding energy, as XPS sees it, less its element's mean in the perfect cell. An initial-state shift has no hole, and is that of the depth of r²SCAN's 1s level, for the metals too. A shift with the hole comes from the cost in total energy of taking an electron from one atom's O 1s, In 3d, Ga 2p or Zn 2p shell and out of the cell, while the valence electrons relax, without spin, and the atoms and the other core electrons are held. That cost less the 1s level's depth is set against its mean over eight O, or two atoms of that metal, drawn at random from the perfect cell, and the difference is added to the initial-state shift. A defect's cell is aligned with the perfect one on the levels of the half of the atoms that lie furthest from the defect. The atoms described are any hydroxyl's O, the nearest metal to any H on metal and, where electrons are trapped, the nearby metal or pair of metals whose spheres gain most s electrons in r²SCAN. Beside an H, those must also match the metals that hold the electrons in our DFT code. If that leaves no O or no metal, the most changed one is added, which is that within 4 Å whose 1s level the defect moves most, up or down. In, Ga and Zn count as bonded to O within 2.65, 2.35 and 2.5 Å, and to H within 2.45, 2.2 and 2.25, and H to O within 1.3.", "film's_making": "The film is modelled by 8 cubic, periodic and stoichiometric cells of 174 atoms, with no surface and no hydrogen of their own. A learned potential cooled each from a melt, at 10 K/ps from 1,900 to 700 K, at no pressure. r²SCAN relaxed the cells to zero pressure, though a cube keeps a shear stress of about 1 GPa, and aged them: it put a vacancy (neutral, and +2) or a proton at each O, or a hydride beside each metal atom, relaxed, undid that and relaxed again, and kept any form that was over 0.04 eV lower with no O–O or metal–metal bond. A wider search can still find lower ones. A sputtered or ALD film isn't made so, and its structure may differ.", "known_errors": "An initial-state shift can have the wrong sign beside a defect: in our first 450 or so defects, r²SCAN's hole added 0.4 to 1.0 eV at a hydroxyl, and took 0.3 to 1.0 eV from a metal with trapped electrons, 0.2 ± 0.1 from a hydride's metal and 0.1 ± 0.2 from an O beside a vacancy. Beside a charged defect that was alone, with no free carriers, the shifts would be roughly 0.2 eV higher for each positive charge and lower for each negative one, which can be 100% of them, and that isn't added. The few drawn atoms leave the zero of the shifts with a hole unsure by about 0.04 eV, or 8% of a shift of 0.5 eV. In five defects' cells, a cutoff of 600 eV or four k-points moved r²SCAN's shifts by at most 0.01 eV, or 2% of their mean size. Between gases, such shifts were within about 5% of those of PySCF with all electrons, though each metal had only two or three gases. No larger cell was tried, and no second code has repeated a film.", "lab_check": "Against hydroxyls' measured O 1s shifts in eight crystalline hydroxides and oxyhydroxides, r²SCAN's were 14% (0.16 eV) off on average, mostly too small, which passes our bar of 25%. LAK's and HSE06's were 12% off. In amorphous InGaZnO₄, ZnGa₂O₄ and ZnAl₂O₄, seven separations of O 1s from a metal's line, less the same in that metal's own oxide, were 92% (0.23 eV) off in r²SCAN, which misses that bar, though the sources themselves scatter by 0.1 to 0.3 eV. The shifts of metal–metal bonds in GaSe and InSe had the right sign and were 33% too small, but are too few for a test. No shift at a vacancy or a hydride was checked.", "series": "XPS shifts: pairs of H in oxygen vacancies in amorphous In–Ga–Zn oxide (In:Ga:Zn = 3:2:1)", "cell": {"name": "cell 1, site 157", "atoms_with_no_defect": "In36 Ga24 Zn12 O102", "side_Å": 13.07, "film's_density_g/cm³": 6.15}, "charge": "0", "hydrogen_is": "two H on metals", "metals_about_the_vacant_site_in_the_perfect_film": "In2GaZn", "atoms_within_4_Å_of_the_defect_or_described_below,_by_their_numbers_in_this_cell,_xyz_in_Å": "the vacant site: 0.30 -0.70 0.15; H 173: 0.00 0.00 0.00; H 174: 0.93 -1.99 -0.40; Ga 48: -1.47 0.35 0.49; In 17: 0.28 -3.14 0.84; Zn 70: 0.92 -0.52 -1.63; O 118: 1.51 -1.99 -2.82; O 153: -1.82 1.82 -0.57; O 133: 2.52 0.66 -0.86; O 110: 2.14 -2.86 1.90; O 79: -0.44 -3.95 -1.87; O 73: -1.71 0.10 2.30; O 127: 0.27 0.92 -2.86; In 7: 2.61 1.02 1.18; O 85: -1.25 -1.33 -2.44; Ga 47: -0.15 -2.72 -3.16; Zn 68: -0.47 2.41 -1.83; O 77: -1.80 -3.02 0.55; O 137: -3.04 -0.56 0.02; O 151: 1.55 0.36 2.77; O 99: -0.27 -2.40 2.81; O 121: 4.37 -1.69 -0.58; In 19: -2.61 -2.30 -1.21; In 23: 4.07 -3.47 -1.72; In 12: 1.63 -1.57 3.53; Ga 58: 4.08 -0.24 -1.61; O 167: 3.61 -4.72 0.07; O 72: 1.35 3.43 -1.22; O 88: -0.25 -5.09 1.72; Ga 42: 3.52 -4.04 1.77", "atoms": [{"line": "O 1s of atom 110", "is": "the most changed O within 4 Å", "neighbours_(and_how_many_O_each_metal_has)": "Ga at 1.81 Å (4 O), In at 2.14 Å (6 O), In at 2.16 Å (4 O)", "from_the_defect_Å": 2.74, "in_the_perfect_film": "Ga at 1.85 Å (4 O), In at 2.08 Å (5 O), In at 2.25 Å (6 O)", "moved_from_there_Å": 0.24, "initial-state_shift_in_r²SCAN_eV": -0.51, "of_which_the_change_from_the_perfect_film_eV": -0.65, "shift_with_the_hole_eV": {"r²SCAN": -0.5, "LAK": -0.49, "HSE06": -0.53}}, {"line": "Ga 2p of atom 48", "is": "the nearest metal to an H on metal", "neighbours": "O at 1.84, 1.84 and 1.88 Å; H at 1.59 Å; nearest metal Ga at 3.00 Å", "from_the_defect_Å": 1.59, "in_the_perfect_film": "O at 1.84, 1.85, 1.88 and 1.89 Å; nearest metal Ga at 3.03 Å", "moved_from_there_Å": 0.26, "initial-state_shift_in_r²SCAN_eV": 0.05, "of_which_the_change_from_the_perfect_film_eV": 0.13, "shift_with_the_hole_eV": {"r²SCAN": -0.15, "LAK": -0.18, "HSE06": -0.16}}, {"line": "In 3d of atom 17", "is": "the nearest metal to an H on metal", "neighbours": "O at 2.10, 2.16, 2.17 and 2.21 Å; H at 1.81 Å; nearest metal In at 3.26 Å", "from_the_defect_Å": 1.81, "in_the_perfect_film": "O at 2.03, 2.08, 2.12, 2.33 and 2.36 Å; nearest metal In at 3.28 Å", "moved_from_there_Å": 0.22, "initial-state_shift_in_r²SCAN_eV": -0.04, "of_which_the_change_from_the_perfect_film_eV": -0.39, "shift_with_the_hole_eV": {"r²SCAN": -0.22, "LAK": -0.23, "HSE06": -0.26}}], "other_atoms_within_4_Å": {"columns": "the atom (and its neighbours), its distance from the defect in Å, its initial-state shift in r²SCAN, and the change in that from the perfect film, in eV", "rows": ["Zn 70 (4 O and 2 H, was 4 O) 1.89 0.82 0.57", "O 118 (Ga2Zn) 2.49 -0.04 -0.19", "O 153 (InGaZn) 2.63 -0.19 -0.07", "O 133 (InGa2Zn) 2.74 1.30 0.18", "O 79 (Ga2) 2.80 -0.23 -0.22", "O 73 (In2Ga) 2.87 -0.26 0.09", "O 127 (In2Zn2) 3.02 0.36 0.00", "In 7 (4 O, was 5 O) 3.04 0.04 -0.07", "O 85 (In2GaZn, was In2Ga) 3.04 0.41 0.07", "Ga 47 (4 O) 3.05 -0.19 -0.09", "Zn 68 (4 O) 3.06 0.12 0.02", "O 77 (In3) 3.07 -0.59 -0.30", "O 137 (InGa2) 3.09 0.07 0.00", "O 151 (In3) 3.10 -0.48 0.03", "O 99 (In4) 3.21 -0.56 -0.11", "O 121 (In2Ga) 3.46 0.58 0.05", "In 19 (5 O) 3.58 0.08 -0.03", "In 23 (5 O) 3.72 0.20 0.03", "In 12 (6 O) 3.74 -0.53 -0.20", "Ga 58 (4 O) 3.80 0.45 0.10", "O 167 (In2GaZn) 3.85 0.10 0.04", "O 72 (Ga2Zn2) 3.89 0.42 -0.02", "O 88 (In4) 3.94 -0.23 0.08", "Ga 42 (4 O) 3.95 -0.37 -0.20"]}, "initial-state_shifts_in_r²SCAN_of_the_cell's_101_O": {"mean_change_from_the_perfect_film_of_the_16_within_4_Å_eV": -0.06, "greatest_eV": {"here": 1.3, "at_the_same_sites_in_the_perfect_film": 1.12}, "number_over_+0.8_eV": {"here": 1, "at_the_same_sites_in_the_perfect_film": 1}}, "mean_seconds_for_one_hole_on_16_vCPUs,_with_the_last_two_starting_from_r²SCAN's_orbitals": {"the start in PBEsol": 208, "r²SCAN": 420, "LAK": 542, "HSE06": 2803}, "run_times": ["r²SCAN ground state, with core levels and field gradients, in VASP, 2 runs (174 to 175 atoms): 484 to 734 s each on 16 vCPUs (AMD EPYC).", "single points with a core hole in r²SCAN, then LAK, then HSE06, in VASP, 3 runs (175 atoms): 3,137 to 5,217 s each on 16 vCPUs (AMD EPYC, Intel Xeon).", "LAK ground state, with core levels and field gradients, in VASP (175 atoms): 1,262 s on 16 vCPUs (Intel Xeon).", "HSE06 ground state, with core levels and field gradients, in VASP (175 atoms): 4,269 s on 16 vCPUs (Intel Xeon)."]}